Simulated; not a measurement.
{"formula": "Li2GeTeO6", "space_group": "R3", "property": "band gap under pressure", "method": {"name": "r²SCAN, from cells of slightly less and more volume with the shape and atoms relaxed, at 0 K", "program": "dft", "known_error": "In our tests of r²SCAN on nine mostly stiff crystals without moments, the gap's dE/d ln V was on average 1.0 eV from the measured one and its dE/dP 7 meV per GPa, though a soft crystal's error per GPa can be many times that."}, "notes": ["The slopes leave out spin–orbit coupling, which can change them.", "The remaining notes are on the crystal's structure and ground state.", "The gap in r²SCAN is typically 20 to 30% too narrow, by our tests."], "structure": {"cell": {"a": 5.011, "c": 14.324}, "sites": [["Li", "3a", 0, 0, 0], ["Li", "3a", 0, 0, 0.2652], ["Ge", "3a", 0, 0, 0.4708], ["Te", "3a", 0, 0, 0.7905], ["O", "9b", 0.0147, 0.6395, 0.0552], ["O", "9b", 0.039, 0.3397, 0.5377]], "relaxed_in": "r²SCAN", "starting_structure": "a calculated one from the Materials Project"}, "values": {"gap_slope_with_pressure_meV_per_GPa": 43.2, "gap_slope_with_log_volume_eV": -3.36, "least_direct_gap_slope_with_log_volume_eV": -3.61, "hydrostatic_bulk_modulus_GPa": 77.9}, "ground_state": {"method": "r²SCAN", "program": "dft", "energy_above_hull_meV_per_atom": 0, "band_gap_eV": 4.1, "band_gap_with_spin_orbit_eV": 4.11, "magnetic_order": "none"}, "notes_on_the_results": {"notes": ["With 2% less and more volume (steps of 0.02 in ln V), and the shape and atoms relaxed, the pressure changes by +1.69 and −1.43 GPa, which is a bulk modulus of 77.9 GPa. Each 1% of volume changes a by 0.17% and c by 0.66%.", "The r²SCAN gap changes by +67 meV when squeezed and by −67 meV when stretched, so dE/d ln V is −3.36 eV and dE/dP is 43.2 meV per GPa.", "The least direct gap changes by +72 meV when squeezed and by −72 meV when stretched, so its dE/d ln V is −3.61 eV and its dE/dP is 46.3 meV per GPa."]}, "run_times": {"this_property": ["r²SCAN relaxation in a fixed cell, 5 runs (10 atoms, 432 k-points): from 8 s (2 steps) to 49 s (6 steps) on 16 vCPUs (Intel Xeon), summing to 1.8 min.", "r²SCAN single point with band energies, 3 runs (10 atoms, 98 k-points): from 10 s (bands at 39 k-points) to 12 s (bands at 53 k-points) on 4 vCPUs (Intel Xeon), summing to 32 s.", "Together these used 30 vCPU-minutes."]}}